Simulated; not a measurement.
{"formula": "SrIn2As2", "space_group": "P6_3/mmc", "property": "orbital make-up of the electronic states", "method": {"name": "r²SCAN+rVV10, with Löwdin's projections of the states", "program": "our DFT code", "known_error": "In our tests on 61 crystals, our DFT code and VASP agreed within 0.05 eV on a centre and 1 point on a share nine times in ten, but another choice of orbitals often changes a share by 10 to 60% of itself, and typically moves a centre by 0.1 eV, or by 0.3 for an early metal's d and 0.7 for a metal's p."}, "notes": ["Our DFT code projects the states on free atoms' orbitals, made orthogonal by Löwdin's method, and our own script averages over energy, so counts and shares are approximate.", "A shell's centre is the mean energy of the middle 80% of its filled states, over all its element's atoms, and its marks are the means around their 10% and 90% points. Its count includes its share of the bonds, so a formally empty shell has one too.", "Energies are from the valence-band top, and states are counted down to −17 eV. A shell may have gaps between its marks, so its centre is a mean and needn't be a level. Weight in a distant band can pull a mark far out, and the centre too.", "The shares of the highest filled and the lowest empty state are means over any states that are degenerate with them. Those within 0.3 eV can differ, since a flatter band nearby can outweigh that state.", "The rest of the states lies in shells that aren't named, such as most elements' outer s, or in no orbital, as between the atoms. Most metals' empty p shells aren't projected on, so their neighbours' counts and shares take in part of that weight.", "The empty d shell of Sr is projected on for the shares, and not for the counts.", "The d shell of Sr is wide enough to take in part of the neighbours' states, so its weight in the filled states can be too high.", "These states are calculated without spin–orbit coupling, which would split In 5p."], "caution": "Some of these results are doubtful; see the notes after them.", "values": {"filled_shells": {"In 5s": {"electrons_per_atom": 1.1, "centre_eV": -6.24, "lower_mark_eV": -10.5, "upper_mark_eV": -3.1}, "In 5p": {"electrons_per_atom": 1.8, "centre_eV": null, "lower_mark_eV": null, "upper_mark_eV": -1.7}, "As 4s": {"electrons_per_atom": 1.6, "centre_eV": -11.18, "lower_mark_eV": -12.1, "upper_mark_eV": -7.9}, "As 4p": {"electrons_per_atom": 4.1, "centre_eV": -2.99, "lower_mark_eV": -5.9, "upper_mark_eV": -1.6}}, "shares_within_0.3_eV_of_the_valence_band_top_percent": {"As 4p": 70, "In 5p": 16, "In 5s": 7, "Sr 4d": 4, "As 4s": 1, "the rest": 3}, "shares_within_0.3_eV_of_the_conduction_band_bottom_percent": {"As 4s": 31, "In 5s": 31, "As 4p": 13, "In 5p": 9, "Sr 4d": 4, "the rest": 12}, "shares_of_the_highest_filled_state_percent": {"As 4p": 75, "In 5p": 17, "In 5s": 5, "the rest": 3}, "shares_of_the_lowest_empty_state_percent": {"As 4s": 36, "In 5s": 34, "In 5p": 8, "As 4p": 4, "Sr 4d": 3, "the rest": 14}}, "structure": {"cell": {"a": 4.229, "c": 18.13}, "sites": [["Sr", "2a", 0, 0, 0], ["In", "4f", "1/3", "2/3", 0.1733], ["As", "4f", "1/3", "2/3", 0.6087]], "relaxed_in": "r²SCAN+rVV10", "starting_structure": "a calculated one from the Materials Project"}, "ground_state": {"method": "r²SCAN+rVV10", "program": "our DFT code", "energy_above_hull_meV_per_atom": 0, "magnetic_order": "none"}, "notes_on_the_results": {"notes": ["Part of In 5p lies far down, among the s bands, which pull its lower mark down to −11.2 eV, and can pull its centre too, which comes out at −4.25 eV, so neither is given as a value.", "At the conduction-band bottom the band is so light that few k-points lie near it, so the shares within 0.3 eV of it may be off by 10 points.", "The remaining notes are on the crystal's structure and ground state.", "Learned potentials relaxed some other structures of this formula and put them higher, and DFT didn't calculate them, so one may still be lower.", "In r²SCAN+rVV10, a gap as narrow as this crystal's is often half the real one, or less."]}, "run_times": {"this_property": ["Our DFT code, r²SCAN+rVV10 single point with density of states, 2 runs (10 atoms, 300 k-points, 675-point k-mesh for the density of states): 16 to 18 s each on 16 vCPUs (AMD EPYC).", "Of these, the runs added for the analysis of the shells (methods run: r²SCAN+rVV10) used 4.8 vCPU-minutes.", "Of these, the runs added for the analysis of the band edges (methods run: r²SCAN+rVV10) used 4.3 vCPU-minutes.", "A calculation may also rest on runs that weren't added for it."]}}